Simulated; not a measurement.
{"formula": "ScTe5", "space_group": "Cmcm", "property": "one free layer's structure and bands, and the energy to peel it off the crystal", "method": {"name": "r²SCAN+rVV10", "program": "our DFT code", "known_error": "In our tests its exfoliation energies lay within the wide scatter of measurements for three crystals and 35% under the one measurement for a fourth, and of gapless layers only graphene has been compared, whose work function it put 0.3 eV too low."}, "notes": ["The layer's values leave out spin–orbit coupling.", "The shortest contact between the crystal's layers is Te–Te.", "The layer was relaxed with about 14 Å of vacuum between its images, keeping its symmetry, and wasn't tested for distortions or unstable vibrations. Its cell is converged to about 0.3% by its stress, with any steps made between relaxations in fixed cells.", "The space group and the ground state are the bulk crystal's, as are the sizes of the errors in the later notes, though their warnings about the method hold for the layer too."], "structure": {"free_layer": {"layer_group_in_its_standard_setting": "pmmn", "cell": {"a": 3.856, "b": 13.739, "gamma": 90.0}, "columns": ["element", "x", "y", "height_Å"], "atoms": [["Sc", 0.75, 0.25, -1.052], ["Sc", 0.25, 0.75, 1.052], ["Te", 0.25, 0.1514, -2.901], ["Te", 0.25, 0.3486, -2.901], ["Te", 0.75, 0.75, -1.225], ["Te", 0.25, 0.5684, -0.583], ["Te", 0.25, 0.9316, -0.583], ["Te", 0.75, 0.0684, 0.583], ["Te", 0.75, 0.4316, 0.583], ["Te", 0.25, 0.25, 1.225], ["Te", 0.75, 0.6514, 2.901], ["Te", 0.75, 0.8486, 2.901]], "relaxed_in": "r²SCAN+rVV10"}, "bulk_crystal": {"cell": {"a": 3.853, "b": 15.277, "c": 13.679}, "sites": [["Sc", "4c", 0, 0.1838, 0.25], ["Te", "4c", 0, 0.8321, 0.25], ["Te", "8f", 0, 0.29, 0.067], ["Te", "8f", 0, 0.4378, 0.6508]], "relaxed_in": "r²SCAN+rVV10", "starting_structure": "a calculated one from the Alexandria database"}}, "values": {"exfoliation_energy_meV_per_Å2": 17.4, "exfoliation_energy_meV_per_atom": 76, "layer_band_gap_eV": 0.0, "layer_states_at_fermi_level_per_eV_per_atom": 0.23, "layer_work_function_eV": 5.29, "layer_magnetic_order": "none", "layer_thickness_between_outermost_nuclei_Å": 5.8, "layer_strain_when_freed_percent": {"least": 0.1, "greatest": 0.4}, "layer_spacing_in_the_crystal_Å": 7.64, "shortest_contact_between_layers_Å": 4.23}, "ground_state": {"method": "r²SCAN+rVV10", "program": "our DFT code", "energy_above_hull_meV_per_atom": 60, "magnetic_order": "none"}, "repeats": [{"of": "the peeling of one layer", "report": ["VASP repeated the free layer in r²SCAN+rVV10, with its atoms where our DFT code left them, and our DFT code's figures are in brackets: it has no gap either, its highest filled level lies 5.27 eV below the vacuum's (5.29) and the exfoliation energy is 17.0 meV/Å² (17.4)."]}], "run_times": {"this_property": ["Our DFT code, r²SCAN+rVV10 single point, 10 runs (12 atoms): from 15 s (60 k-points, cell with vacuum) to 58 s (540 k-points) on 16 vCPUs (AMD EPYC), summing to 6.2 min.", "Our DFT code, r²SCAN+rVV10 relaxation in a fixed cell, 4 runs (12 atoms, 60 k-points, cell with vacuum): from 17 s (4 steps) to 42 s (6 steps) on 16 vCPUs (AMD EPYC), summing to 1.8 min.", "Our DFT code, r²SCAN+rVV10 single point with band energies (12 atoms, 60 k-points, bands at 74 k-points, cell with vacuum): 40 s on 16 vCPUs (AMD EPYC).", "Together these used 2.3 vCPU-hours."]}}